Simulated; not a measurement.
{"formula": "LiHBrCl", "space_group": "Cm", "property": "electric field gradients and quadrupole couplings", "method": {"name": "r²SCAN+rVV10", "program": "dft", "known_error": "In our tests on 74 crystals, 83 quadrupole couplings of various elements lay typically 10% from the measured ones, and within 25% four times in five, though small ones can be far off."}, "notes": ["The gradients are for atoms at rest. Vzz is the tensor's principal value of largest size. A coupling is the size of eQVzz/h, for the isotope's tabulated quadrupole moment Q (Stone, IAEA, INDC(NDS)-0833, 2021).", "Our tests had no ²H.", "The remaining notes are on the crystal's structure and ground state.", "The gap of a halide in r²SCAN+rVV10 is typically 25 to 35% too narrow, by our tests."], "caution": "Some of these results are doubtful; see the notes after them.", "values": {"sites": {"Li": {"Vzz_1e21_V_per_m2": 0.052, "asymmetry": 0.81, "isotope": "7Li", "quadrupole_coupling_size_MHz": 0.05, "highest_NQR_line_MHz": 0.028}, "H": {"Vzz_1e21_V_per_m2": 1.89, "asymmetry": 0.01, "isotope": "2H", "quadrupole_coupling_size_MHz": 0.131, "highest_NQR_line_MHz": 0.098}, "Br": {"Vzz_1e21_V_per_m2": 4.48, "asymmetry": 0.67, "isotope": "79Br", "quadrupole_coupling_size_MHz": 33.5, "highest_NQR_line_MHz": 17.9}, "Cl": {"Vzz_1e21_V_per_m2": 26.7, "asymmetry": 0.14, "Vzz_axis": "towards a neighbouring H", "isotope": "35Cl", "quadrupole_coupling_size_MHz": 52.8, "highest_NQR_line_MHz": 26.5}}}, "structure": {"cell": {"a": 7.014, "b": 4.092, "c": 7.027, "beta": 120.37}, "sites": [["Li", "2a", 0, 0, 0], ["H", "2a", 0.2547, 0, 0.5388], ["Br", "2a", 0.2697, 0, 0.864], ["Cl", "2a", 0.3039, 0, 0.3802]], "relaxed_in": "r²SCAN+rVV10", "starting_structure": "a calculated one from the Alexandria database"}, "ground_state": {"method": "r²SCAN+rVV10", "program": "dft", "energy_above_hull_meV_per_atom": 40, "magnetic_order": "none"}, "notes_on_the_results": {"notes": ["By Löwdin's projections, Cl's p orbital along the axis of Vzz holds 1.43 electrons, and the two across it 1.97 each on average. These counts move charge from anions to cations, so they compare only between sites with like neighbours, and to about 0.03 electron. In our tests such counts followed large changes of a gradient, but not always those of about 10%.", "Where the asymmetry is near 1, Vzz's sign and axis say little."]}, "run_times": {"this_property": ["r²SCAN+rVV10 single point with electric field gradients (4 atoms, 459 k-points): 13 s on 4 vCPUs (Intel Xeon).", "r²SCAN+rVV10 single point (4 atoms, 459 k-points): 22 s on 4 vCPUs (Intel Xeon).", "Together these used 2.3 vCPU-minutes."]}}